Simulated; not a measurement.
{"formula": "CrSbO4", "space_group": "P2_1/c", "property": "refractive index and optical absorption", "method": {"name": "r²SCAN+U by independent particles, moved to HSE06's gap, without excitons, local fields, phonons or spin–orbit coupling", "program": "dft", "known_error": "We have no test on magnets, and in our tests on 54 other crystals with direct gaps over 1.2 eV, it missed the refractive index measured below the gap by 3% on average."}, "notes": ["In a magnet one shift for all transitions is crude, and those within an ion's own shell, which colour many such crystals, are missing. If p, d or f levels of Sb form a band edge, spin–orbit coupling mixes them, which can brighten a weak or forbidden transition, though not one that parity forbids, and can shrink the spread between polarisations.", "The onsets share the error of HSE06's gap. In our tests on 44 magnetic insulators of 3d metals, HSE06 missed the measured gap, mostly an edge of absorption, by 0.7 eV on average, and was usually too wide.", "The remaining notes are on the crystal's structure and ground state.", "In our tests on oxides, the gap in r²SCAN with a U missed measured ones by 0.5 eV on average, and was about as often too wide as too narrow.", "r²SCAN+U can choose the wrong magnetic order, or give one to a crystal that really has none."], "structure": {"cell": {"a": 5.512, "b": 4.615, "c": 5.563, "beta": 112.89}, "sites": [["Cr", "2a", 0, 0, 0], ["Sb", "2d", 0.5, 0, 0.5], ["O", "4e", 0.158, 0.1936, 0.3487], ["O", "4e", 0.3467, 0.6976, 0.6551]], "relaxed_in": "r²SCAN+U (U = 1 eV on Cr)", "starting_structure": "a calculated one from the Alexandria database"}, "values": {"refractive_index_at_long_wavelengths": 2.05, "electronic_permittivity": 4.21, "refractive_index_at_589_nm": 2.1, "refractive_index_at_589_nm_by_polarisation": {"at 32° from a": 2.05, "along b": 2.05, "at 55° from c": 2.2}, "birefringence_at_long_wavelengths": 0.143, "birefringence_at_589_nm": 0.151, "abbe_number": 31, "onset_of_direct_absorption_at_1_per_μm_eV": 4.21, "onset_above_band_gap_eV": 0.54, "onset_of_direct_absorption_at_10_per_μm_eV": 5.02, "direct_absorption_at_589_nm_per_μm": 0, "efficiency_of_an_ideal_solar_cell_0.5_μm_thick_by_direct_absorption_percent": 0.0}, "ground_state": {"method": "r²SCAN+U", "program": "dft", "energy_above_hull_meV_per_atom": 0, "magnetic_order": "antiferromagnetic"}, "notes_on_the_results": {"notes": ["Every transition is moved up by 1.25 eV, which makes the least direct gap 3.98 eV, as in HSE06. The band gap in HSE06 is 3.66 eV, and without phonons nothing is absorbed between the two.", "The transition across r²SCAN+U's least direct gap is forbidden or nearly so: its Kane energy 2|p|²/m is under 0.01 eV. The first transition at that point whose mean Kane energy is 1 eV or more lies 0.99 eV higher.", "Some polarisation reaches 1 per μm at 4.18 eV, and at 4.30 eV all of them do, a spread of 0.11 eV. The first polarisation lies along b and the last at 13° from c, 90° apart.", "Up to 11 eV, the mean ε₂, smoothed by 0.1 eV, has a peak of 6.2 at 7.7 eV."]}, "run_times": {"this_property": ["HSE06 single point with band energies (24 atoms, 32 k-points, bands at 7 k-points, spin-polarised): 44 s on 16 vCPUs (AMD EPYC).", "r²SCAN+U single point with independent-particle optics (24 atoms, 144 k-points, 188 bands, k·p interpolation between the k-points, spin-polarised): 98 s on 16 vCPUs (AMD EPYC).", "r²SCAN+U single point with independent-particle optics (24 atoms, 144 k-points, 1 k-point for the optics, 55 empty bands, spin-polarised): 54 s on 16 vCPUs (AMD EPYC).", "Together these used 52 vCPU-minutes."]}}